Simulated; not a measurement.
{"formula": "NaNH2", "space_group": "Fddd", "property": "lattice thermal conductivity", "of": {"temperature_K": 600}, "method": {"name": "the phonons' Boltzmann equation by relaxation times, with three-phonon and isotope scattering, and wave-like tunnelling between branches, on forces from r²SCAN", "program": "The DFT code and phono3py 4.13, with our own scripts for the force constants", "known_error": "In our tests near 300 K, some in PBEsol, crystals that were too anharmonic for this method or had imaginary modes came out at 0.3 to 4 times the measured value."}, "notes": ["Hydrogen's zero-point motion is large, and its effect on the force constants is left out.", "Wavevectors q are in the reciprocal axes of the conventional cell.", "The remaining notes are on the crystal's structure and ground state.", "The gap in r²SCAN is typically 20 to 30% too narrow, by our tests."], "caution": "Some of these results are doubtful; see the notes after them.", "structure": {"origin_choice": 2, "cell": {"a": 7.843, "b": 9.01, "c": 10.192}, "sites": [["Na", "16g", 0.125, 0.125, 0.272], ["N", "16e", 0.366, 0.125, 0.125], ["H", "32h", 0.051, 0.3399, 0.804]], "relaxed_in": "r²SCAN", "starting_structure": "a measured one, of the deuterated compound, from the Crystallography Open Database"}, "values": {"conductivity_W_per_m_K": null}, "ground_state": {"method": "r²SCAN", "program": "dft", "energy_above_hull_meV_per_atom": 0, "magnetic_order": "none"}, "notes_on_the_results": {"notes": ["The conductivity isn't settled, since the fitted force constants give imaginary phonons, among them a long sound wave of 3i cm⁻¹ at q = (0, 0, 1/6) (in the Brillouin zone of Fddd), moving the atoms mostly along a, with 58% of its kinetic energy on Na and 35% on N, which may be the fit's error or a real instability.", "With the imaginary modes simply left out, phono3py gives 1.2 W/(m K) at 600 K, as a mean over directions, with principal values from 0.95 to 1.5. That is by relaxation times and tunnelling, and without four-phonon scattering. It may be far off, and counts as no value. In our test in DFT, five real crystals with modes of up to 110i cm⁻¹ came out at 0.3 to 1.9 times their measured conductivities.", "Its harmonic spectrum, by frozen waves, leaves it unsettled whether any mode is imaginary. The lowest came out at 24i cm⁻¹ at q = (0, 0, 1/3)."]}, "run_times": {"this_property": ["Drawing of randomly displaced supercells: 2 s on 4 vCPUs (Intel Xeon).", "r²SCAN single point, 64 runs: from 5 s (80 atoms, 4 k-points) to 11 s (80 atoms, 9 k-points) on 16 vCPUs (AMD EPYC), summing to 7.2 min.", "r²SCAN single point, 26 runs: from 6 s (48 atoms, 4 k-points) to 12 s (64 atoms, 4 k-points) on 4 vCPUs (AMD EPYC), summing to 4.1 min.", "r²SCAN DFPT permittivity and Born charges with their ground state (16 atoms, 105 k-points, further k-points of its own for the field's response): 12 s on 16 vCPUs (AMD EPYC).", "phono3py, harmonic phonons, after a fit of force constants to given forces (16 atoms, 500 q-points): 60 s on 16 vCPUs (AMD EPYC).", "phono3py, phonon Boltzmann transport by relaxation times with three-phonon scattering, after a fit of force constants to given forces (16 atoms, 500 q-points): 3.2 min on 16 vCPUs (Intel Xeon).", "Together these used 3.4 vCPU-hours."]}}